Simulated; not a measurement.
{"formula": "NaLi8NSe3", "space_group": "Pm-3m", "property": "effective masses", "method": {"name": "r²SCAN without spin–orbit coupling or phonons, as the bare bands' conductivity masses, averaged over each edge's carriers at 300 K", "program": "The DFT code and BoltzTraP2 26.3.1", "known_error": "In our tests against HSE06 with spin–orbit coupling, r²SCAN's mean masses were 8% off for the electrons of 12 semiconductors and 13% off for the holes of nine, which were mostly too light."}, "notes": ["The distance to the next band is the least at one k-point, among the states within 0.1 eV of the edge.", "Spin–orbit coupling splits a degenerate valence top, and in our tests on nine cubic crystals made the holes' density-of-states mass 1.8 times lighter.", "The remaining notes are on the crystal's structure and ground state.", "The gap in r²SCAN is typically 20 to 30% too narrow, by our tests."], "structure": {"cell": {"a": 5.796}, "sites": [["Na", "1a", 0, 0, 0], ["Li", "8g", 0.2898, 0.2898, 0.2898], ["N", "1b", 0.5, 0.5, 0.5], ["Se", "3d", 0.5, 0, 0]], "relaxed_in": "r²SCAN", "starting_structure": "a calculated one, made by putting other elements into a structure from the Materials Project or the Crystallography Open Database and relaxing it with the learned potential PET-OMat"}, "values": {"electron_mass_mₑ": 0.37, "electron_density_of_states_mass_mₑ": 0.59, "effective_density_of_conduction_states_at_300_K_per_cm3": 1.2e+19, "conduction_bottom_at": "Γ", "distance_to_the_next_conduction_band_eV": 0.0, "hole_mass_mₑ": 1.4, "hole_density_of_states_mass_mₑ": 4.3, "effective_density_of_valence_states_at_300_K_per_cm3": 2.2e+20, "valence_top_at": "Γ", "distance_to_the_next_valence_band_eV": 0.0}, "ground_state": {"method": "r²SCAN", "program": "dft", "energy_above_hull_meV_per_atom": 16, "magnetic_order": "none"}, "notes_on_the_results": {"notes": ["Two bands meet at the conduction bottom, to within 5 meV.", "Three bands meet at the valence top, to within 5 meV."]}, "run_times": {"this_property": ["r²SCAN single point with band energies, 2 runs (13 atoms, 54 k-points): 5 s (bands at 19 k-points) and 7 s (bands at 73 k-points) on 4 vCPUs (AMD EPYC).", "r²SCAN single point with band energies, 4 runs (13 atoms, 54 k-points): from 7 s (bands at 94 k-points) to 11 s (bands at 320 k-points) on 16 vCPUs (Intel Xeon), summing to 32 s.", "BoltzTraP2, band interpolation and Boltzmann transport (13 atoms, 5 bands, 314 irreducible k-points): 7 s on 4 vCPUs (AMD EPYC).", "Together these used 9.8 vCPU-minutes."]}}